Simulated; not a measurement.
{"formula": "Sb", "space_group": "Pmma", "property": "Bader charges", "method": {"name": "r²SCAN+rVV10, with Bader's analysis of the density", "program": "our DFT code", "known_error": "In our tests on over 100 crystals, our DFT code's and VASP's mean charges of an element differed by 0.01 e in the median, and by about 0.3 e at most, in perchlorates, where our DFT code's match a calculation with all the electrons."}, "notes": ["A Bader charge is not an oxidation state: in a salt it's usually smaller, and in an alloy it also counts how the atoms share the space.", "Our own script averages the atoms' charges, and gives any maximum of the density on a bond between two like atoms of a non-metal or metalloid to those atoms.", "Electrons between the atoms, as in an electride, count as an atom's unless the density has a maximum there.", "The values leave out spin–orbit coupling."], "caution": "The crystal's structure or ground state is in some doubt; see the notes after the results.", "values": {"mean_charges_e": {"Sb": 0.0}, "mean_basin_volumes_Å3": {"Sb": 29.8}}, "structure": {"cell": {"a": 4.326, "b": 9.251, "c": 4.473}, "sites": [["Sb", "2e", 0.25, 0, 0.2196], ["Sb", "4k", 0.25, 0.3302, 0.2781]], "relaxed_in": "r²SCAN+rVV10", "starting_structure": "a calculated one from the Alexandria database"}, "ground_state": {"method": "r²SCAN+rVV10", "program": "our DFT code", "energy_above_hull_meV_per_atom": 39, "magnetic_order": "none"}, "notes_on_the_results": {"notes": ["The remaining notes are on the crystal's structure and ground state.", "The crystal's relaxation began in space group Pmmn with 12 atoms in the primitive cell, and ended within 0.03 Å of the higher symmetry of space group Pmma.", "Another structure of this formula, a measured one (COD 9009655) in space group R-3m, whose strongest bonds, judged by their lengths, form layers, lies 38 meV per atom below the crystal."]}, "run_times": {"this_property": ["Our DFT code, r²SCAN+rVV10 single point with Bader charges (6 atoms, 504 k-points): 22 s on 4 vCPUs (AMD EPYC)."]}}